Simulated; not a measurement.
{"material": "amorphous Ge₁₃Ga₇Te₈₀", "family": "infrared chalcogenide glasses", "design": {"base": "Te", "second": "Ge", "second_percent": 13, "third": "Ga", "third_percent": 7, "fourth": null, "fourth_percent": 0}, "nominal_atomic_percent": {"Ga": 7.0, "Ge": 13.0, "Te": 80.0}, "method": "One cell of this glass, which learned potentials quenched from the melt and DFT then relaxed. One cell's values scatter about the glass's. The melts were cooled under a load, which was chosen to bring six trial glasses near their measured densities. So fast a quench leaves more disorder than a real glass has, and the composition may really crystallise or unmix. VASP then calculated the cells in r²SCAN+rVV10 at one k-point, without spin. A cell counts as relaxed if no force is over 0.15 eV/Å. A learned potential proposes how the ions follow a strain or a field, and directions in which it slides are pinned. That can leave one cell's modulus a fifth too high. The moduli are Voigt's averages, an upper bound. Neighbours are counted within 0.4 Å of the sum of their covalent radii but not across four-membered rings, and their means are over the atoms. The mean bond length averages each kind of bond's median. The formation energy is from the elements' crystals and molecules, whose runs had their own cutoff and k-meshes, with no correction. The electrons' responses are plain r²SCAN's. The spectrum is of independent electrons on a finer mesh, with the empty bands raised by HSE06's shift. Tauc's line is fitted where α is 100,000 to 400,000 per cm. The index is at 1550 nm, from that spectrum alone. The index leaves out the defects' absorption, below the Tauc gap or under 0.25 eV in r²SCAN. A nearly gapless cell's index can be a fifth from the others'.", "check_against_measurements": {"summary": "Against measurements on chalcogenide films and glasses, this method's mean error, and its root-mean-square error in a change, were: density 3% low and 4% (32 cases, and 1 with no value); Young's modulus 14% low and 20% (32 cases); index 7% high and 11% (18 cases); dielectric constant κ 4% high and 24% (8 cases, and 2 with no value); Tauc gap 22% low and 29% (27 cases). Over amorphous materials of all sorts, they were 1% high and 2% for 50 bond lengths, and 1% high and 13% for 53 coordination numbers. Between like materials the Tauc gap did no better than predicting no change. There were too few cases to judge dielectric constant κ. No formation energy or thermal conductivity was compared.", "properties": {"density": {"bar": "met", "least_change_taken_as_resolved": "10%"}, "Young's modulus": {"bar": "missed, with an error in a change of 20%, against a bar of 13% and 44% for predicting no change", "least_change_taken_as_resolved": "22%"}, "refractive index": {"bar": "missed, with an error in a change of 11%, against a bar of 3.5% and 22% for predicting no change", "least_change_taken_as_resolved": "13%"}, "mean bond length": {"bar": "missed, with an error in a change of 2.7% among films, against a bar of 2% and 22% for predicting no change", "least_change_taken_as_resolved": "4%"}, "mean coordination number": {"bar": "missed, with an error in a change of 13% (15% among films), against a bar of 10% and 69% for predicting no change", "least_change_taken_as_resolved": "17%"}}, "failed": {"Tauc gap, between like materials": "an error in a change of 29%, against a bar of 9% and 24% for predicting no change"}}, "atoms_in_the_cell": {"Ga": 8, "Ge": 13, "Te": 81}, "density_g_per_cm3": 5.531, "youngs_modulus_gpa": 22.515, "mean_coordination": 2.686, "mean_bond_length_angstrom": 2.73, "formation_energy_ev_per_atom": -0.0, "refractive_index": 4.304, "tauc_gap_ev": 0.755, "bulk_modulus_gpa": 18.195, "shear_modulus_gpa": 8.701, "hse06_gap_between_levels_at_gamma_ev": 0.268, "failures": ["It gave no response to a field. Its gap in r²SCAN is under 0.25 eV, which is too narrow for a finite field."], "structure_from_the_learned_potential": {"cubic_cell_side_angstrom": 15.217, "positions_angstrom": {"Ga": [[10.219, 11.37, 14.276], [2.318, 2.784, 0.84], [7.886, 8.008, 13.474], [5.711, 0.79, 0.945], [8.718, 8.947, 1.591], [6.792, 10.193, 10.77], [3.257, 12.847, 10.223], [5.624, 0.249, 12.0]], "Ge": [[5.479, 2.402, 6.904], [0.321, 7.319, 7.048], [11.458, 7.642, 6.933], [1.423, 9.726, 14.975], [9.015, 2.671, 8.357], [1.753, 9.175, 3.844], [13.388, 6.259, 7.695], [14.183, 1.136, 2.221], [4.009, 10.099, 4.571], [13.328, 13.417, 13.248], [4.365, 13.977, 3.913], [8.166, 5.582, 6.248], [12.318, 2.807, 9.398]], "Te": [[4.507, 2.947, 4.584], [6.166, 10.084, 13.363], [1.325, 4.435, 9.278], [13.702, 3.708, 7.33], [15.217, 13.99, 1.994], [13.758, 1.87, 11.354], [6.702, 14.86, 3.106], [0.161, 10.166, 1.989], [3.833, 4.59, 10.36], [4.931, 8.293, 6.201], [6.462, 14.27, 14.26], [13.07, 4.697, 2.134], [1.378, 3.164, 13.574], [13.441, 7.162, 10.141], [10.296, 14.035, 3.976], [5.757, 7.908, 9.955], [8.251, 12.014, 4.64], [5.691, 12.136, 9.33], [10.346, 2.331, 1.557], [7.195, 14.574, 10.039], [1.585, 1.868, 8.015], [2.777, 0.683, 4.693], [9.385, 10.214, 10.52], [9.115, 14.99, 14.133], [3.095, 14.931, 11.758], [0.613, 3.086, 2.831], [10.466, 5.293, 1.166], [2.154, 6.612, 3.449], [3.215, 0.391, 0.538], [14.055, 11.642, 11.459], [3.464, 9.461, 8.269], [3.716, 12.57, 1.788], [11.795, 14.962, 11.748], [10.426, 8.897, 13.301], [0.562, 13.62, 4.751], [7.286, 7.03, 0.552], [12.329, 1.19, 4.08], [14.63, 13.748, 9.713], [15.163, 15.058, 14.094], [8.921, 11.79, 7.261], [11.313, 7.921, 4.352], [15.004, 8.732, 13.199], [12.06, 11.985, 4.284], [6.665, 3.184, 0.731], [1.081, 8.053, 9.445], [11.764, 12.066, 7.023], [6.967, 6.263, 4.061], [7.566, 0.763, 6.814], [12.545, 9.537, 8.449], [2.353, 10.729, 11.509], [9.448, 12.792, 12.223], [8.398, 11.434, 0.905], [14.294, 6.687, 15.023], [4.235, 8.001, 12.911], [3.34, 8.086, 0.332], [9.015, 7.494, 7.827], [10.143, 3.951, 5.757], [4.293, 4.529, 1.24], [10.693, 4.763, 10.085], [3.592, 4.79, 13.16], [11.177, 8.289, 0.896], [11.085, 0.829, 8.273], [6.41, 2.763, 12.063], [1.967, 5.564, 6.076], [4.171, 12.328, 5.927], [5.492, 10.528, 2.517], [13.819, 6.804, 3.859], [10.859, 4.758, 12.958], [15.206, 9.545, 5.722], [6.497, 4.571, 8.001], [12.764, 1.37, 0.069], [8.085, 8.906, 4.178], [7.597, 6.362, 11.509], [8.728, 1.724, 11.013], [4.092, 1.118, 8.723], [13.726, 4.671, 13.213], [2.362, 11.966, 13.97], [13.941, 0.04, 6.109], [8.481, 2.048, 4.448], [12.457, 12.153, 0.094], [1.508, 12.773, 8.229]]}}, "structure_relaxed_by_dft": {"cubic_cell_side_angstrom": 15.261, "positions_angstrom": {"Ga": [[10.264, 11.353, 14.363], [2.184, 2.953, 0.67], [7.878, 8.074, 13.567], [5.54, 0.913, 0.674], [8.6, 9.053, 1.672], [6.891, 10.233, 10.769], [3.189, 13.059, 10.215], [5.728, 0.25, 11.876]], "Ge": [[5.55, 2.331, 6.725], [0.448, 7.244, 7.168], [11.592, 7.431, 7.001], [1.313, 9.75, 15.047], [9.002, 2.258, 8.124], [1.851, 9.368, 4.035], [13.556, 6.09, 7.751], [14.204, 0.986, 2.384], [4.07, 10.43, 4.705], [13.44, 13.562, 13.327], [4.523, 14.258, 3.79], [8.282, 5.39, 6.3], [12.224, 2.476, 9.322]], "Te": [[4.739, 3.163, 4.396], [6.266, 10.234, 13.357], [1.422, 4.371, 9.315], [13.77, 3.533, 7.42], [15.116, 13.834, 2.247], [13.673, 1.728, 11.375], [6.817, 14.967, 2.684], [0.234, 10.222, 2.122], [3.944, 4.429, 10.518], [5.201, 8.752, 6.354], [6.357, 14.314, 14.162], [13.27, 4.558, 2.197], [1.206, 3.501, 13.52], [13.594, 6.968, 10.214], [10.443, 13.911, 4.051], [5.787, 7.963, 9.981], [8.269, 12.034, 4.539], [5.622, 12.198, 9.379], [10.066, 2.42, 1.554], [7.184, 14.492, 9.946], [1.548, 1.841, 7.99], [2.925, 0.975, 4.444], [9.464, 10.291, 10.474], [9.029, 15.003, 14.2], [3.166, 15.13, 11.763], [0.551, 3.087, 2.839], [10.421, 5.265, 1.258], [2.483, 6.865, 3.587], [3.026, 0.522, 0.397], [14.347, 12.371, 11.098], [3.431, 9.636, 8.318], [3.646, 12.714, 1.826], [11.745, 14.714, 11.634], [10.492, 8.817, 13.579], [0.811, 13.795, 4.843], [7.059, 7.243, 0.587], [12.472, 1.086, 4.332], [0.094, 14.77, 9.609], [15.045, 0.129, 14.176], [8.766, 11.619, 7.207], [11.441, 7.644, 4.41], [14.78, 8.842, 13.397], [12.125, 11.731, 4.34], [6.386, 3.344, 0.297], [1.211, 7.96, 9.58], [11.614, 11.699, 7.049], [7.358, 6.069, 3.982], [7.388, 0.458, 6.477], [12.632, 9.34, 8.57], [1.74, 11.135, 11.559], [9.45, 12.65, 12.209], [8.355, 11.536, 0.868], [14.255, 6.717, 15.234], [4.159, 8.407, 12.646], [3.278, 8.125, 0.122], [9.185, 7.269, 7.885], [10.146, 3.578, 5.979], [4.176, 4.569, 1.348], [10.366, 4.118, 10.098], [3.2, 5.466, 12.994], [11.11, 8.442, 1.058], [11.181, 0.45, 8.036], [6.656, 2.71, 12.003], [2.288, 5.721, 6.156], [4.537, 12.74, 5.884], [5.312, 10.597, 2.458], [14.023, 6.721, 3.925], [10.649, 5.006, 13.761], [15.17, 9.405, 5.792], [6.631, 4.353, 8.06], [12.676, 1.348, 0.304], [8.1, 8.835, 4.272], [7.641, 6.473, 11.543], [9.288, 1.797, 11.964], [4.152, 1.082, 8.576], [13.543, 4.696, 13.509], [2.212, 12.054, 14.105], [13.894, 15.041, 6.352], [8.566, 1.74, 4.144], [12.605, 12.105, 15.25], [1.541, 12.838, 8.175]]}}, "run_times": ["melt and quench on a learned NEP in LAMMPS, and an anneal on PET-MAD-S 1.6, 6 runs (97 to 102 atoms): 641 to 1,038 s each on 4 vCPUs (AMD EPYC, Intel Xeon).", "r²SCAN+rVV10 relaxation in VASP, 6 runs (97 to 102 atoms): 816 to 3,051 s each on 16 vCPUs (AMD EPYC, Intel Xeon).", "r²SCAN response to a field in VASP, with no result, 2 runs: 73 to 87 s each on 16 vCPUs (Intel Xeon).", "r²SCAN+rVV10 elastic constants in VASP, 6 runs (97 to 102 atoms): 795 to 1,434 s each on 16 vCPUs (AMD EPYC, Intel Xeon).", "HSE06 levels in VASP, 4 runs (97 to 102 atoms): 172 to 301 s each on 16 vCPUs (AMD EPYC, Intel Xeon).", "r²SCAN optical spectrum in VASP, 4 runs (97 to 102 atoms): 817 to 1,145 s each on 16 vCPUs (AMD EPYC).", "r²SCAN response to a field in VASP, 2 runs (98 to 102 atoms): 2,132 to 5,319 s each on 16 vCPUs (AMD EPYC, Intel Xeon).", "r²SCAN+rVV10 force constants in VASP, 2 runs (98 to 102 atoms): 618 to 1,164 s each on 16 vCPUs (AMD EPYC, Intel Xeon)."]}